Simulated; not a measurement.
{"film": "amorphous In–Zn oxide (In:Zn = 1:3)", "defect": "one added H", "method": "Plane-wave PAW DFT in VASP 6.6.1, with the potentials In_d, Ga_d_GW, Zn, O and H, at 450 eV, in a periodic amorphous cell of about 72 metal atoms, made self-consistent at the one k-point (¼, ¼, ¼). Each run begins with a rough one in PBEsol, which in a charged cell gives a BRMIX warning, as it starts from neutral atoms. Every run is a single point at a structure that r²SCAN relaxed in our DFT code, in a cell that a learned potential had quenched. A defect's structure is a minimum from a search about one site. It needn't be the lowest there, nor its charge the stable one. The cell has one defect for about 100 O, and a uniform background cancels any charge. Its O are matched to the perfect film's by the least movement, which also names any vacant site, and a distance from the defect is from the nearest of that site and its H. r²SCAN and LAK are meta-GGAs, and HSE06 is a screened hybrid. A shift is a core electron's binding energy, as XPS sees it, less its element's mean in the perfect cell. An initial-state shift has no hole, and is that of the depth of r²SCAN's 1s level, for the metals too. A shift with the hole comes from the cost in total energy of taking an electron from one atom's O 1s, In 3d, Ga 2p or Zn 2p shell and out of the cell, while the valence electrons relax, without spin, and the atoms and the other core electrons are held. That cost less the 1s level's depth is set against its mean over eight O, or two atoms of that metal, drawn at random from the perfect cell, and the difference is added to the initial-state shift. A defect's cell is aligned with the perfect one on the levels of the half of the atoms that lie furthest from the defect. The atoms described are any hydroxyl's O, the nearest metal to any H on metal and, where electrons are trapped, the nearby metal or pair of metals whose spheres gain most s electrons in r²SCAN. Beside an H, those must also match the metals that hold the electrons in our DFT code. If that leaves no O or no metal, the most changed one is added, which is that within 4 Å whose 1s level the defect moves most, up or down. In, Ga and Zn count as bonded to O within 2.65, 2.35 and 2.5 Å, and to H within 2.45, 2.2 and 2.25, and H to O within 1.3.", "film's_making": "The film is modelled by 7 cubic, periodic and stoichiometric cells of 153 atoms, with no surface and no hydrogen of their own. A learned potential cooled each from a melt, at 30 K/ps from 1,900 to 700 K, at no pressure. Most compositions were cooled more slowly, but those like this one then tend to crystallise. 3 more of this film's cells were dropped for beginning to crystallise. r²SCAN relaxed the cells to zero pressure, though a cube keeps a shear stress of about 1 GPa, and aged them: it put a vacancy (neutral, and +2) or a proton at each O, or a hydride beside each metal atom, relaxed, undid that and relaxed again, and kept any form that was over 0.04 eV lower with no O–O or metal–metal bond. A wider search can still find lower ones. A sputtered or ALD film isn't made so, and its structure may differ.", "known_errors": "An initial-state shift can have the wrong sign beside a defect: in our first 450 or so defects, r²SCAN's hole added 0.4 to 1.0 eV at a hydroxyl, and took 0.3 to 1.0 eV from a metal with trapped electrons, 0.2 ± 0.1 from a hydride's metal and 0.1 ± 0.2 from an O beside a vacancy. Beside a charged defect that was alone, with no free carriers, the shifts would be roughly 0.2 eV higher for each positive charge and lower for each negative one, which can be 100% of them, and that isn't added. The few drawn atoms leave the zero of the shifts with a hole unsure by about 0.04 eV, or 8% of a shift of 0.5 eV. In five defects' cells, a cutoff of 600 eV or four k-points moved r²SCAN's shifts by at most 0.01 eV, or 2% of their mean size. Between gases, such shifts were within about 5% of those of PySCF with all electrons, though each metal had only two or three gases. No larger cell was tried, and no second code has repeated a film.", "lab_check": "Against hydroxyls' measured O 1s shifts in eight crystalline hydroxides and oxyhydroxides, r²SCAN's were 14% (0.16 eV) off on average, mostly too small, which passes our bar of 25%. LAK's and HSE06's were 12% off. In amorphous InGaZnO₄, ZnGa₂O₄ and ZnAl₂O₄, seven separations of O 1s from a metal's line, less the same in that metal's own oxide, were 92% (0.23 eV) off in r²SCAN, which misses that bar, though the sources themselves scatter by 0.1 to 0.3 eV. The shifts of metal–metal bonds in GaSe and InSe had the right sign and were 33% too small, but are too few for a test. No shift at a vacancy or a hydride was checked.", "series": "XPS shifts: added H atoms in amorphous In–Zn oxide (In:Zn = 1:3)", "cell": {"name": "cell 7, site 83", "atoms_with_no_defect": "In18 Zn54 O81", "side_Å": 12.42, "film's_density_g/cm³": 6.03}, "charge": "+1", "hydrogen_is": "a hydroxyl", "atoms_within_4_Å_of_the_defect_or_described_below,_by_their_numbers_in_this_cell,_xyz_in_Å": "H 153: 0.00 0.00 0.00; O 76: -0.91 -0.30 -0.16; Zn 41: -1.14 0.00 -2.09; Zn 31: -2.01 0.85 1.17; Zn 23: 0.21 -0.62 2.58; O 142: -0.55 1.16 2.37; In 0: -1.18 -2.54 0.08; O 83: 0.83 -2.74 -0.48; O 104: 2.04 -0.75 1.99; Zn 33: 2.35 -1.90 0.40; O 148: -0.77 1.88 -2.49; O 84: 1.02 3.15 0.05; Zn 59: 0.58 2.69 1.86; O 94: -0.83 -2.42 2.12; O 130: -0.01 -1.09 -3.16; Zn 66: 1.57 -1.89 -2.29; O 137: -2.28 2.62 0.43; O 77: 3.04 -1.22 -1.24; Zn 69: 3.25 0.74 1.95; O 127: -3.18 -2.16 -0.41; O 133: -3.33 -0.40 1.93; Zn 30: 1.05 2.48 -2.78; O 85: 2.76 1.78 -2.16; Zn 34: -1.96 3.08 -1.54; Zn 62: 2.84 2.76 -0.34", "atoms": [{"line": "O 1s of atom 76", "is": "a hydroxyl's O", "neighbours_(and_how_many_O_each_metal_has)": "Zn at 1.97 Å (4 O), Zn at 2.07 Å (4 O), In at 2.27 Å (5 O); H at 0.969 Å", "from_the_defect_Å": 0.97, "in_the_perfect_film": "Zn at 1.90 Å (4 O), Zn at 1.94 Å (4 O), In at 2.11 Å (5 O), Zn at 2.44 Å (5 O)", "moved_from_there_Å": 0.21, "initial-state_shift_in_r²SCAN_eV": 1.66, "of_which_the_change_from_the_perfect_film_eV": 1.91, "shift_with_the_hole_eV": {"r²SCAN": 2.58, "LAK": 2.73, "HSE06": 2.64}}, {"line": "In 3d of atom 0", "is": "the most changed metal within 4 Å", "neighbours": "O at 2.07, 2.09, 2.09, 2.13 and 2.27 Å; nearest metal Zn at 3.03 Å", "from_the_defect_Å": 2.8, "in_the_perfect_film": "O at 2.09, 2.11, 2.12, 2.14 and 2.15 Å; nearest metal Zn at 3.06 Å", "moved_from_there_Å": 0.05, "initial-state_shift_in_r²SCAN_eV": 0.14, "of_which_the_change_from_the_perfect_film_eV": 0.47, "shift_with_the_hole_eV": {"r²SCAN": 0.24, "LAK": 0.21, "HSE06": 0.26}}], "other_atoms_within_4_Å": {"columns": "the atom (and its neighbours), its distance from the defect in Å, its initial-state shift in r²SCAN, and the change in that from the perfect film, in eV", "rows": ["Zn 41 (4 O) 2.38 -0.02 0.30", "Zn 31 (4 O) 2.47 0.29 0.36", "Zn 23 (4 O, was 5 O) 2.66 0.60 0.25", "O 142 (Zn4) 2.70 -0.18 0.19", "O 83 (InZn3) 2.90 -0.21 0.18", "O 104 (Zn4) 2.95 0.70 0.10", "Zn 33 (4 O) 3.05 -0.20 0.08", "O 148 (Zn4) 3.22 0.03 0.06", "O 84 (Zn3) 3.32 -0.39 0.07", "Zn 59 (4 O) 3.32 -0.59 0.07", "O 94 (InZn3) 3.32 0.72 0.27", "O 130 (InZn3) 3.35 0.11 0.16", "Zn 66 (5 O, was 4 O) 3.35 -0.17 0.03", "O 137 (InZn3) 3.50 0.52 0.08", "O 77 (Zn4) 3.50 -0.17 0.04", "Zn 69 (4 O) 3.86 0.20 0.00", "O 127 (In3) 3.86 -0.02 0.29", "O 133 (InZn3) 3.87 0.70 0.19", "Zn 30 (4 O) 3.87 -0.20 0.04", "O 85 (Zn4) 3.93 0.02 0.02", "Zn 34 (4 O) 3.96 -0.04 0.02", "Zn 62 (4 O) 3.97 -0.17 0.01"]}, "initial-state_shifts_in_r²SCAN_of_the_cell's_80_O_other_than_a_hydroxyl's": {"mean_change_from_the_perfect_film_of_the_12_within_4_Å_eV": 0.14, "greatest_eV": {"here": 0.72, "at_the_same_sites_in_the_perfect_film": 0.6}, "number_over_+0.8_eV": {"here": 0, "at_the_same_sites_in_the_perfect_film": 0}}, "rough_addition_to_the_shifts_beside_the_defect_if_it_were_alone,_with_no_background_or_free_carriers,_as_a_point_charge_in_the_film's_calculated_static_permittivity_eV": 0.2, "mean_seconds_for_one_hole_on_16_vCPUs,_with_the_last_two_starting_from_r²SCAN's_orbitals": {"the start in PBEsol": 172, "r²SCAN": 306, "LAK": 424, "HSE06": 1900}, "run_times": ["r²SCAN ground state, with core levels and field gradients, in VASP, 2 runs (153 to 154 atoms): 355 to 453 s each on 16 vCPUs (AMD EPYC, Intel Xeon).", "single points with a core hole in r²SCAN, then LAK, then HSE06, in VASP, 2 runs (154 atoms): 2,624 to 2,982 s each on 16 vCPUs (AMD EPYC).", "LAK ground state, with core levels and field gradients, in VASP (154 atoms): 696 s on 16 vCPUs (AMD EPYC).", "HSE06 ground state, with core levels and field gradients, in VASP (154 atoms): 1,648 s on 16 vCPUs (Intel Xeon)."]}